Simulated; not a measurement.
{"formula": "Ba4Au3Ge20", "space_group": "Pm-3n", "property": "relaxed structure and ground state", "method": {"name": "vdW-DF-cx", "program": "VASP 6.6.1", "in_general": "The crystal is relaxed with density functional theory in VASP, a plane-wave PAW code, using vdW-DF-cx, a nonlocal van der Waals functional, with spin. DFT starts from a learned potential's guess (PET-MAD or PET-OMat) where that lies near the starting structure, and from the starting structure too where the guess goes far. A few collinear magnetic orders are tried wherever a moment survives, and the relaxation keeps the starting symmetry unless such an order lowers it. All this is at 0 K, for perfectly ordered crystals, without zero-point energy, spin–orbit coupling or a Hubbard U. VASP gives the energies, forces and stresses, and our own optimiser moves the atoms and the cell, with the stress corrected for the finite cutoff."}, "values": {"volume_Å3_per_atom": 23.42, "density_g_per_cm3": 6.81, "formation_energy_eV_per_atom": -0.37, "band_gap_eV": 0.0, "magnetic_order": "none"}, "structure": {"cell": {"a": 10.815}, "sites": [["Ba", "2a", 0, 0, 0], ["Ba", "6c", 0.25, 0, 0.5], ["Au", "6d", 0.25, 0.5, 0], ["Ge", "16i", 0.1831, 0.1831, 0.1831], ["Ge", "24k", 0, 0.1167, 0.3092]], "relaxed_in": "vdW-DF-cx", "starting_structure": "a calculated one from the Materials Project", "before_relaxation": {"space_group": "Pm-3n", "cell": {"a": 11.004}, "sites": [["Ba", "2a", 0, 0, 0], ["Ba", "6c", 0.25, 0, 0.5], ["Au", "6d", 0.25, 0.5, 0], ["Ge", "16i", 0.1831, 0.1831, 0.1831], ["Ge", "24k", 0, 0.1167, 0.3086]]}}, "notes_on_the_results": {"notes": ["Relaxed Ba₄Au₃Ge₂₀: space group Pm-3n, 54 atoms in the primitive cell, 23.42 Å³ per atom, 6.81 g/cm³", "Neighbours: Ba1 has 20 Ge (8 at 3.43 and 12 at 3.57 Å). Ba2 has 20 Ge (8 at 3.63, 8 at 4.02 and 4 at 4.19 Å) and 4 Au at 3.82 Å. Au has 4 Ge at 2.52 Å and 4 Ba at 3.82 Å. Ge1 has 4 Ge (1 at 2.50 and 3 at 2.51 Å), 4 Ba (1 at 3.43 and 3 at 4.02 Å) and 3 Au at 4.02 Å [9 more Ge at 3.96 to 4.05 Å]. Ge2 has 3 Ge (2 at 2.51 and 1 at 2.52 Å), 1 Au at 2.52 Å and 4 Ba (1 at 3.57, 2 at 3.63 and 1 at 4.19 Å) [11 more Ge at 4.04 to 4.14 Å].", "Formation energy: −0.370 eV per atom, from bcc Ba (space group Im-3m), fcc Au (space group Fm-3m) and Ge (space group Fd-3m).", "Magnetism: no moments survive from a start with parallel spins.", "Band gap (vdW-DF-cx): none, so it is a metal. The density of states at the Fermi level, averaged over about 0.1 eV, is 0.28 per eV per atom."]}, "run_times": {"this_calculation": ["The learned potential PET-MAD, first guess at the structure, which DFT may not use (54 atoms): 13 s on 4 vCPUs (AMD EPYC).", "VASP, vdW-DF-cx single point, 2 runs (54 atoms): 6.3 min (4 k-points, spin-polarised, light settings) and 19 min (54 k-points) on 32 vCPUs (AMD EPYC).", "The learned potential PET-OMat, finite-difference Hessian to precondition DFT's relaxation (54 atoms): 10 s on 4 vCPUs (AMD EPYC).", "VASP, vdW-DF-cx relaxation (54 atoms, 3×3×3 k-mesh, 16 steps): 3.1 h on 32 vCPUs (AMD EPYC).", "VASP, vdW-DF-cx single point with band energies (54 atoms, 54 k-points, bands at 26 k-points): 65 min on 32 vCPUs (AMD EPYC).", "Together these used 148 vCPU-hours."]}}